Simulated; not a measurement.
{"formula": "CsCo2MnBr8", "space_group": "R-3", "property": "magnetic ground state among collinear orders", "method": {"name": "r²SCAN+U+rVV10 (U = 2.3 eV on Co and 1.7 eV on Mn)", "program": "dft", "known_error": "On oxides and halides with a U in our tests, it told rightly whether a magnet has a net moment or is an antiferromagnet in 158 of 184, missed measured ordered moments by 0.3 μB on average, and gave an order to 10 of 11 that really have none. Its competing phases and elements may have used any of our builds. Put on one zero, their energies agreed within 0.13 meV per atom in nine of ten, but about one magnetic run in fifty ended in another state."}, "notes": ["The moments are spins alone, and a site's is that within a sphere whose radius is about 0.4 of its atom's shortest bond.", "A label such as Br1 counts that element's sites, in the structure's order."], "caution": "Some of these results are doubtful; see the notes after them.", "structure": {"cell": {"a": 6.581, "c": 28.413}, "sites": [["Cs", "3a", 0, 0, 0], ["Co", "6c", 0, 0, 0.2439], ["Mn", "3b", 0, 0, 0.5], ["Br", "6c", 0, 0, 0.3271], ["Br", "18f", -0.0208, 0.3134, 0.4462]], "relaxed_in": "r²SCAN+U+rVV10 (U = 2.3 eV on Co and 1.7 eV on Mn)", "starting_structure": "a calculated one from the Alexandria database"}, "values": {"magnetic_order": "ferrimagnetic", "kind_of_order_is_decided_in_this_method": true, "net_moment_μB_per_formula_unit": 2.0, "magnetisation_T": 0.066, "site_moments_μB": {"Co": 2.61, "Mn": -4.34, "Br1": 0.14, "Br2": 0.07}, "spin_polarisation_at_fermi_level_percent": -97, "whole_band_gap_of_the_insulating_spin_eV": 3.83, "list_of_orders": [{"order": "the ground state's order (spins opposed in all of the Co–Mn pairs at 4.39 Å and none of the Co–Co pairs at 6.34 Å)", "energy_meV_per_magnetic_atom": -21}, {"order": "spins opposed in all of the Co–Mn pairs at 4.39 Å and all of the Co–Co pairs at 6.34 Å", "energy_meV_per_magnetic_atom": -16.3}, {"order": "spins opposed in half of the Co–Mn pairs at 4.39 Å and all of the Co–Co pairs at 6.34 Å", "energy_meV_per_magnetic_atom": -13.9}, {"order": "parallel spins", "energy_meV_per_magnetic_atom": 0}]}, "ground_state": {"method": "r²SCAN+U+rVV10", "program": "dft", "energy_above_hull_meV_per_atom": 82}, "notes_on_the_results": {"notes": ["By their coarse meshes of k-points, the list's energies can be several meV off.", "The polarisation is averaged over about 0.1 eV, and is negative since it favours the minority spin.", "Spins are opposed in all of the Co–Mn pairs at 4.39 Å and in none of the Co–Co pairs at 5.81 Å.", "This is the lowest state found from 14 collinear starts. The list's distances and energies, per Co or Mn atom, are from rougher runs with fewer k-points, on the structure relaxed from parallel spins. With the full k-points, and relaxed only where that promised a gain, this state lies 21 meV per Co or Mn atom below parallel spins. Relaxing this order promised next to no gain, so its structure is the one to which the parallel start relaxed. The list leaves out further states, from −8.4 up.", "The electrons with a U may settle in several states, and this is the lowest that a search found in this cell.", "The ground state's Fermi level lies about 0.2 eV below a gap of about 2.6 eV, with 1 hole between them for every 12 atoms. It is a half-metal, with its gap in the majority spin.", "The crystal comes out as a metal with its U, which suits insulators: a U favours moments, and an order of charges or orbitals that would open a gap can be missed."]}}